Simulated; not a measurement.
{"formula": "SnS", "space_group": "P4/nmm", "property": "band gap", "method": {"name": "HSE06, without phonons or spin–orbit coupling, but for the values that name the coupling", "program": "dft", "known_error": "In our tests on 150 semiconductors to which it gave 1 to 4 eV, HSE06 missed the measured gap by 0.3 eV on average, and was up to about 1 eV too narrow in ionic ones."}, "notes": ["HSE06's band edges were sought on its k-mesh, at points where the ground state's bands lie at or near their edges, and where its own levels pointed to a narrower gap. So a place that symmetry doesn't fix is usually taken from those bands, and is only rough.", "The change that spin–orbit coupling makes to the gap is from HSE06 made self-consistent with it.", "Coordinates of k are in the reciprocal axes of the conventional cell."], "structure": {"origin_choice": 2, "cell": {"a": 4.032, "c": 6.29}, "sites": [["Sn", "2c", 0.25, 0.25, 0.24], ["S", "2c", 0.25, 0.25, 0.8325]], "relaxed_in": "r²SCAN+rVV10", "starting_structure": "a calculated one from the Alexandria database"}, "values": {"band_gap_eV": 1.05, "gap_type": "indirect", "valence_top_at": "near k = (0, 0, 0.37)", "conduction_bottom_at": "Z", "least_direct_gap_eV": 1.11, "least_direct_gap_at": "Z", "band_gap_with_spin_orbit_eV": 1.05, "least_direct_gap_with_spin_orbit_eV": 1.11}, "measured": ["Measured on SnS (herzenbergite, Pnma): band gap 1.1 eV (indirect).", "Measured on SnS (orthorhombic, distorted NaCl): band gap 1.09 eV (300 K, direct).", "Measured on SnS (phase not stated): band gap 1.1 eV (indirect, bulk).", "Measured on SnS (alpha-SnS, orthorhombic Pnma): smallest direct gap 1.3 eV (single crystal, 300 K, spectroscopic ellipsometry).", "Measured on SnS (orthorhombic alpha, Pnma): smallest direct gap 1.5 eV.", "Measured on SnS (orthorhombic, Pnma): smallest direct gap 1.3 eV (bulk)."], "ground_state": {"method": "r²SCAN+rVV10", "program": "dft", "energy_above_hull_meV_per_atom": 62, "band_gap_eV": 0.76, "band_gap_with_spin_orbit_eV": 0.76, "magnetic_order": "none"}, "notes_on_the_results": {"notes": ["At their nearest, the two edges' k-points lie 0.13 Å⁻¹ apart.", "The remaining notes are on the crystal's structure and ground state.", "The crystal lies 62 meV per atom above another structure of this formula, a measured one (COD 8104281) in space group Pnma."]}, "run_times": {"this_property": ["HSE06 single point with band energies, 2 runs (4 atoms): 6 s (32 k-points, bands at 1 k-point) and 14 s (245 k-points, bands at 9 k-points) on 16 vCPUs (AMD EPYC).", "HSE06+SOC single point with band energies (4 atoms, 32 k-points, bands at 1 k-point): 14 s on 16 vCPUs (AMD EPYC).", "Together these used 9.1 vCPU-minutes."]}}